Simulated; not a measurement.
{"formula": "V2MoRh", "space_group": "Cmcm", "property": "plasma frequency and Fermi velocity", "method": {"name": "r²SCAN", "program": "The DFT code and BoltzTraP2 26.3.1", "known_error": "In our tests on 28 metals, its plasma frequencies missed the measured ones by 13% in the median and were mostly too high, most of all in the magnets Fe and FeSn, at 1.7 and 2.6 times the measured."}, "notes": ["BoltzTraP2 interpolated the bands from 324 irreducible k-points. The sums over the Fermi surface are at 300 K, without spin–orbit coupling. The plasma frequency is Drude's, unscreened. All electrons are taken to have one mean free path λ, which isn't calculated. Correlations that make electrons heavier are left out.", "These are the figures of the magnetic order that is given, and can change much with that order.", "The remaining notes are on the crystal's structure and ground state.", "r²SCAN can give a metal moments that are too large, or that the real one lacks, and can choose the wrong order."], "values": {"plasma_frequency_eV": 4.14, "rms_fermi_velocity_1e5_m_per_s": 3.34, "resistivity_times_mean_free_path_1e-16_ohm_m2": 11.6, "lowest_plasma_frequency_eV": 3.98, "highest_plasma_frequency_eV": 4.28, "resistivity_times_mean_free_path_along_best_axis_1e-16_ohm_m2": 10.8, "resistivity_times_mean_free_path_along_worst_axis_1e-16_ohm_m2": 12.6, "spin_polarisation_of_current_percent": -23}, "structure": {"cell": {"a": 6.105, "b": 8.588, "c": 4.241}, "sites": [["V", "8g", 0.2418, 0.1236, 0.25], ["Mo", "4c", 0, 0.8698, 0.25], ["Rh", "4c", 0, 0.3843, 0.25]], "relaxed_in": "r²SCAN", "starting_structure": "a calculated one from the Open Quantum Materials Database"}, "ground_state": {"method": "r²SCAN", "program": "dft", "energy_above_hull_meV_per_atom": 30, "magnetic_order": "ferrimagnetic"}, "notes_on_the_results": {"notes": ["The plasma frequency is 4.28 eV along b, 4.15 along c and 3.98 along a, with a root mean square of 4.14.", "The resistivity times λ is 10.8 × 10⁻¹⁶ Ω m² along b, 11.5 along c and 12.6 along a, with a harmonic mean of 11.6.", "The mean plasma frequency is 2.57 eV for the majority spin and 3.24 eV for the minority spin, which add in squares. In these sums the two spins have 0.66 and 0.16 states per eV and atom, with root-mean-square velocities of 2.31 and 5.97 × 10⁵ m/s. With one relaxation time, the current's spin polarisation is 23%, in favour of the minority spin."]}, "run_times": {"this_property": ["r²SCAN single point with band energies, 3 runs (8 atoms, 768 k-points, spin-polarised): from 17 s (bands at 120 k-points) to 28 s (bands at 320 k-points) on 16 vCPUs (AMD EPYC), summing to 63 s.", "BoltzTraP2, band interpolation and Boltzmann transport, 2 runs (8 atoms): 7 s (20 bands, 120 irreducible k-points) and 9 s (22 bands, 324 irreducible k-points) on 4 vCPUs (AMD EPYC).", "Together these used 18 vCPU-minutes."]}}